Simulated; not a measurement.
{"formula": "TiCrCo", "space_group": "Amm2", "property": "magnetic ground state among collinear orders", "method": {"name": "r²SCAN", "program": "dft", "known_error": "On metals of V to Ni other than oxides and halides in our tests, it told rightly whether a magnet has a net moment or is an antiferromagnet in 82 of 96, made strong magnets' net moments 14% too large on average, and gave moments to 13 of 22 that have no magnetic order. Its competing phases and elements may have used any of our builds. Put on one zero, their energies agreed within 0.13 meV per atom in nine of ten, but about one magnetic run in fifty ended in another state."}, "notes": ["The moments are spins alone, and a site's is that within a sphere whose radius is about 0.4 of its atom's shortest bond.", "A label such as Ti2 counts that element's sites, in the structure's order.", "Moments that are too large can reverse the polarisation's sign, as they do in iron.", "r²SCAN puts the magnetic metals Cr, Fe and Co too low in energy beside many of their compounds, so one that has been made can seem unstable, most of all where that element is among its competing phases.", "In our tests r²SCAN made most magnetic metals' net moments too large, a few by over half. A weak moment can be several times too large, and even a large one may not be real."], "caution": "Some of these results are doubtful; see the notes after them.", "structure": {"cell": {"a": 7.688, "b": 4.769, "c": 8.421}, "sites": [["Ti", "4c", 0.1894, 0, 0], ["Ti", "4c", 0.3132, 0, 0.3303], ["Cr", "4c", 0.2535, 0, 0.6669], ["Cr", "4d", 0, 0.2443, 0.2503], ["Co", "2a", 0, 0, 0.4912], ["Co", "2b", 0.5, 0, 0.8367], ["Co", "4e", 0.5, 0.2434, 0.0797]], "relaxed_in": "r²SCAN", "starting_structure": "a guess, made by putting other elements into another crystal's structure, and relaxing or resizing it with learned potentials"}, "values": {"magnetic_order": "ferrimagnetic", "kind_of_order_is_decided_in_this_method": false, "net_moment_μB_per_formula_unit": 0.63, "magnetisation_T": 0.19, "site_moments_μB": {"Ti2": -0.22, "Cr1": 1.3, "Cr2": -1.01, "Co1": -0.97, "Co2": 1.21, "Co3": 1.22}, "spin_polarisation_at_fermi_level_percent": -22, "list_of_orders": [{"order": "parallel spins (0.2 to 1.2 μB on Cr)", "energy_meV_per_magnetic_atom": -0.1}, {"order": "parallel spins (0.3 to 1.2 μB on Cr)", "energy_meV_per_magnetic_atom": 0}, {"order": "the ground state's order (spins opposed in none of the Cr2–Cr2 pairs at 2.28 Å, none of the Co2–Co3 pairs at 2.35 Å and all of the Cr1–Cr2 pairs at 2.43 Å)", "energy_meV_per_magnetic_atom": 1.4}]}, "ground_state": {"method": "r²SCAN", "program": "dft", "energy_above_hull_meV_per_atom": 225}, "notes_on_the_results": {"notes": ["By their coarse meshes of k-points, the list's energies can be several meV off.", "The polarisation is averaged over about 0.1 eV, and is negative since it favours the minority spin.", "The magnetic order is undecided, since the lowest states are too close to rank with confidence. One of them has a net moment of 1.6 μB per formula unit, and the values are for another. Spins are parallel out to 2.37 Å, and opposed in all of the Cr1–Cr2 pairs at 2.40 Å and in none of the Cr2–Cr2 pairs at 2.44 Å.", "This is the lowest state found from 76 collinear starts. The list's distances and energies, per Cr or Co atom, are from rougher runs with fewer k-points, on the structure relaxed from parallel spins. With the two compared states relaxed and with the full k-points, this state lies 2.5 meV per Cr or Co atom below parallel spins. The list leaves out further states, from +13.5 up."]}}